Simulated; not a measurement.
{"formula": "C15H18Cl2S2", "space_group": "C2/c", "property": "spin–orbit splittings at the band edges", "method": {"name": "r²SCAN with spin–orbit coupling", "program": "dft", "known_error": "In our tests on 11 semiconductors with no atom heavier than tellurium, r²SCAN's split-off energies were typically 5% under the measured ones (in Carrier and Wei, arXiv:cond-mat/0403409), while its gaps are usually too narrow, and its spin splittings have had only one test against measurement (Sakano et al., arXiv:1205.3005)."}, "notes": ["The bands, and so the gap, were made self-consistent with spin–orbit coupling, with no atom moved.", "The crystal has an inversion, which with time reversal keeps every level twofold, so no band's spins are split.", "Coordinates of k are in the reciprocal axes of the conventional cell.", "The remaining notes are on the crystal's structure and ground state.", "In a crystal of molecules, the gap in r²SCAN+rVV10 was typically 35 to 45% narrower than by G₀W₀ in our tests."], "values": {"r²SCAN_gap_without_the_coupling_eV": 3.61, "r²SCAN_gap_with_the_coupling_eV": 3.61, "valence_top_at": "near k = (1, 0.39, 0)", "conduction_bottom_at": "zone-boundary point k = (1, 0, 0)", "valence_spin_splitting_meV": 0, "valence_spin_splitting_coefficient_α_eV_Å": 0, "conduction_spin_splitting_meV": 0, "conduction_spin_splitting_coefficient_α_eV_Å": 0}, "structure": {"cell": {"a": 20.371, "b": 4.982, "c": 15.929, "beta": 114.73}, "sites": [["C", "4e", 0, 0.1802, 0.25], ["C", "8f", 0.0593, 0.4076, 0.6507], ["C", "8f", 0.0689, 0.3387, 0.296], ["C", "8f", 0.0954, 0.4707, 0.7503], ["C", "8f", 0.1072, 0.1235, 0.4569], ["C", "8f", 0.1153, 0.3042, 0.3872], ["C", "8f", 0.1614, 0.3623, 0.807], ["C", "8f", 0.2047, 0.1571, 0.784], ["H", "8f", 0.005, 0.0471, 0.1983], ["H", "8f", 0.0007, 0.417, 0.6225], ["H", "8f", 0.0552, 0.1547, 0.4603], ["H", "8f", 0.0763, 0.2169, 0.633], ["H", "8f", 0.1105, 0.0874, 0.9401], ["H", "8f", 0.1496, 0.1593, 0.5258], ["H", "8f", 0.1813, 0.0434, 0.2789], ["H", "8f", 0.2065, 0.2012, 0.7178], ["H", "8f", 0.2397, 0.3498, 0.1636], ["S", "8f", 0.1909, 0.4972, 0.9159], ["Cl", "8f", 0.0834, 0.3406, 0.0833]], "relaxed_in": "r²SCAN+rVV10", "starting_structure": "a measured one from the Crystallography Open Database"}, "ground_state": {"method": "r²SCAN+rVV10", "program": "dft", "energy_above_hull_meV_per_atom": 107, "magnetic_order": "none"}, "notes_on_the_results": {"notes": ["Without the coupling, neither edge is a threefold level that lies clear of the other bands, so no split-off energy is given."]}, "run_times": {"this_property": ["r²SCAN single point, 2 runs (74 atoms): 11 s (24 k-points) and 25 s (54 k-points) on 16 vCPUs (Intel Xeon).", "r²SCAN single point with band energies, 3 runs (74 atoms, 24 k-points): from 12 s (bands at 23 k-points) to 37 s (bands at 38 k-points) on 16 vCPUs (Intel Xeon), summing to 76 s.", "r²SCAN+SOC single point with band energies (74 atoms, 24 k-points, with a search for the band edges over many further k-points): 50 s on 16 vCPUs (Intel Xeon).", "Together these used 43 vCPU-minutes."]}}